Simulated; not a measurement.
{"formula": "Ca10Al6Ge9", "space_group": "R-3m", "property": "vacancy", "of": {"defect": "Ca vacancy", "site": ["Ca", "18h", 0.098, 0.902, 0.2464], "charge": 0}, "method": {"name": "r²SCAN supercell, relaxed in a fixed cell", "program": "dft", "known_error": "In 25 pure metals the vacancy's energy was 0.3 eV from the measured one on average and up to 1.1 eV off, and five vacancies other than O's in compounds with a gap were 0.2 to 1.1 eV too low; no alloy or metallic compound was checked, and of magnetic compounds only two oxides, whose O vacancies were 0.3 and 0.9 eV too high."}, "notes": ["It is in a supercell of 100 atoms that repeats every 13.9 Å.", "In the compound the chemical potential of Ca is at most its element's, and wherever it is lower, the vacancy costs less by as much.", "This functional tends to spread holes that may really be localised, with a distortion and a deep level, and no starting structure was made to localise a single one.", "Only the neutral defect was calculated, though in a crystal with a gap a charged one may cost less.", "An element's sites are numbered in the order in which the structure lists them."], "caution": "Some of these results are doubtful; see the notes after them.", "structure": {"cell": {"a": 13.879, "c": 21.024}, "sites": [["Ca", "3a", 0, 0, 0], ["Ca", "3b", 0, 0, 0.5], ["Ca", "18f", 0.2917, 0, 0], ["Ca", "18g", 0.2916, 0, 0.5], ["Ca", "18h", 0.098, 0.902, 0.2464], ["Al", "18h", 0.0705, 0.9295, 0.6445], ["Al", "18h", 0.096, 0.904, 0.8733], ["Ge", "18h", 0.1065, 0.8935, 0.0978], ["Ge", "18h", 0.1082, 0.8918, 0.4038], ["Ge", "18h", 0.1344, 0.8656, 0.7558]], "relaxed_in": "r²SCAN", "starting_structure": "a calculated one from the Materials Project"}, "values": {"formation_energy_with_its_atom_put_in_its_element_eV": 1.92, "the_same_with_no_atom_moved_eV": 2.41, "element_as": "fcc Ca (space group Fm-3m)", "change_of_net_moment_muB": 0.0}, "ground_state": {"method": "r²SCAN", "program": "dft", "energy_above_hull_meV_per_atom": 0, "magnetic_order": "none"}, "notes_on_the_results": {"notes": ["Of the sites that DFT relaxed, the cheapest is Ca5.", "Relaxing moves the nearest atoms: 5 Ge by between 0.09 Å inwards and 0.17 Å outwards; 4 Al by 0.01 to 0.21 Å inwards; 2 Ca by 0.25 Å inwards.", "The crystal's gap in r²SCAN is 0.16 eV, and the vacancy leaves 2.0 holes in the valence band or near it. Electrons or holes crowd the band of so small a cell, and an estimate of that, 0.41 eV, has been taken off the energy. Even so, the vacancy's energy can lie 0.5 eV from a lone one's.", "A learned potential (PET-OMat) gave DFT its first guesses, and found no other low minimum by pushing the atoms around this vacancy. Also relaxed: Ca4, 0.21 eV higher (its largest move is Ca's 0.24 Å); Ca3 from its first guess, 0.71 eV higher (its largest move is Ca's 0.27 Å); Ca3 from a pushed guess, 0.74 eV higher (its largest move is Al's 0.95 Å and its shortest new contact is Al–Ge at 2.98 Å); Ca2, 1.31 eV higher. A further site was relaxed only with that potential, which puts Ca1 higher, though it can misrank them.", "The remaining notes are on the crystal's structure and ground state.", "In r²SCAN, a gap as narrow as this crystal's is often half the real one, or less."]}, "run_times": {"this_property": ["The learned potential PET-OMat, relaxations of a supercell with a vacancy (99 atoms, 5 defect positions): 88 s on 16 vCPUs (AMD EPYC).", "r²SCAN relaxation in a fixed cell, 6 runs (9 k-points): from 90 s (99 atoms, 4 steps) to 2.4 min (99 atoms, 5 steps) on 16 vCPUs (Intel Xeon), summing to 11 min.", "r²SCAN single point, 16 runs: from 18 s (50 atoms, 18 k-points) to 11 min (99 atoms, 9 k-points, spin-polarised) on 16 vCPUs, summing to 43 min.", "Together these used 15 vCPU-hours.", "Its runs, timed or not, include those on the perfect crystal, but not any shared ones behind its element's energy."]}}